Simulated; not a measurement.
{"formula": "YIr4Si2", "space_group": "P4_2/mnm", "property": "optical response and colour of a metal", "method": {"name": "r²SCAN", "program": "dft", "known_error": "In our tests on 21 metals, its reflectance near 633 nm missed the measured one by 4 percentage points in the median, but by 19 to 28 in copper, TiN and AuAl₂, and in an earlier test by 38 in VN."}, "notes": ["The spectrum is that of independent particles, without local fields or spin–orbit coupling. The free electrons' damping isn't calculated, but taken as 0.1 eV. The transitions between bands are smeared by 0.1 eV, and their lifetimes, which would smooth peaks and dips, are left out.", "A reflectance is a flat surface's at normal incidence, and the colour is that of its mirror reflection in daylight. They and ε are means over polarisations. The film is free-standing and has that mean ε, and the sunlight is AM1.5G. The sphere is far smaller than the wavelength, and a value for a range is a mean over photon energy.", "The lowest plasmon is taken as the first energy at which ε₁ rises through zero with an ε₂ under 2, or under 5 if that zero is sharp. The strongest peak of energy loss can lie far higher. Over 8 eV ε₁ often grazes zero, so the plasmon can be many eV wide, and another zero could have counted. Its energy hasn't been tested against measurement."], "values": {"unscreened_plasma_energy_of_free_electrons_eV": 3.72, "least_unscreened_plasma_energy_over_polarisations_eV": 3.03, "polarisation_of_plasmon_and_onset": "along c", "lowest_plasmon_eV": 21.54, "interband_onset_eV": null, "reflectance_percent": {"450 nm": 59, "550 nm": 52, "633 nm": 52, "650 nm": 52}, "permittivity_at_633_nm": {"ε1": 8.1, "ε2": 22}, "interband_ε2": {"0.5 eV": 28, "0.75 eV": 22, "1 eV": 21, "1.25 eV": 20, "1.5 eV": 23, "2 eV": 22, "3 eV": 15, "5 eV": 8.0}, "colour_CIELAB": {"L*": 78, "a*": 0, "b*": -5, "C*": 5}, "sunlight_absorbed_by_an_opaque_piece_percent": 45, "daylight_through_a_10_nm_film_percent": 18, "width_of_hyperbolic_range_eV": 0.0, "absorption_of_a_small_sphere_in_water_um2_per_um3": {"400 to 700 nm": 11, "700 to 1350 nm": 4.4}, "mean_interband_ε2_from_800_to_2500_nm": 22}, "structure": {"cell": {"a": 7.577, "c": 3.813}, "sites": [["Y", "2a", 0, 0, 0], ["Ir", "8i", 0.1676, 0.5729, 0], ["Si", "4f", 0.2713, 0.2713, 0]], "relaxed_in": "r²SCAN", "starting_structure": "a calculated one from the Open Quantum Materials Database"}, "ground_state": {"method": "r²SCAN", "program": "dft", "energy_above_hull_meV_per_atom": 93, "magnetic_order": "none"}, "notes_on_the_results": {"notes": ["The free electrons' plasma energy is 3.72 eV (3.0 across c and 4.8 along c). The plasmon is given for light polarised along c, where the crystal conducts best. That polarisation's ε₁ first rises through zero at 1.21 eV, but with an ε₂ of 21 that is too damped to count as a plasmon. The lowest zero that is sharp, or has little loss, is the plasmon at 21.54 eV.", "Up to 8 eV, the mean ε₂ of the transitions between bands has a local peak of 26 at 2.5 eV. For light polarised along c, the ε₂ of the transitions between bands is already over 1 at 0.3 eV, the lowest energy that is looked at, so no onset is given. A clear window, in which it stays under 1 just above the plasmon, is looked for only where the plasmon lies under 5 eV.", "At 633 nm, depending on the polarisation, it reflects 51% across c and 55% along c, a contrast of 4 points.", "The absorption of a small sphere of it in water has no strong, clear peak between 0.5 and 5 eV, but rises to 53 μm² per μm³ by 5 eV. The sphere's plasmon needs ε₁ near −3.5 and a small ε₂.", "From 0.64 eV to 1.20 eV, ε₁ is negative for one polarisation and positive for another, and that is the widest of several such stretches. But to count as hyperbolic it has to be larger in size than ε₂ in both, and no such range is 0.05 eV wide. Within that stretch it comes nearest at 0.91 eV, where ε is 16 + 21i across c and −21 + 24i along c."]}, "run_times": {"this_property": ["r²SCAN single point with independent-particle optics (14 atoms, 256 k-points, 207 bands, k·p interpolation between the k-points): 3.1 min on 4 vCPUs (Intel Xeon)."]}}